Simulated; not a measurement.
{"formula": "La3AgSiS7", "space_group": "P6_3", "property": "piezoelectric response", "method": {"name": "r²SCAN, from the Berry phases and stresses of strained cells, the Born charges and the vibrations at Γ, at 0 K", "program": "dft", "known_error": "In our tests of r²SCAN on three crystals like wurtzite, d₃₃ was 2 to 20% from the measured one, and a soft crystal's coefficients, or those whose electrons' and atoms' parts largely cancel, can be much further off."}, "notes": ["The coefficients are the independent ones of one domain, in Voigt's notation, with x along a and y in the plane of a and b. e is for a held strain, and d for a free crystal.", "The remaining notes are on the crystal's structure and ground state.", "r²SCAN puts Cu's and Ag's filled d levels too high, so such a compound's gap is typically 0.6 to 1.1 eV too narrow, and can close."], "structure": {"cell": {"a": 10.497, "c": 5.817}, "sites": [["Ag", "2a", 0, 0, 0], ["La", "6c", 0.121, 0.3596, 0.0363], ["Si", "2b", "1/3", "2/3", 0.6251], ["S", "2b", "1/3", "2/3", 0.2638], ["S", "6c", 0.0868, 0.2637, 0.5243], ["S", "6c", 0.1194, 0.5935, 0.7659]], "relaxed_in": "r²SCAN", "starting_structure": "a measured one from the Crystallography Open Database"}, "values": {"largest_longitudinal_e_C_per_m2": 0.39, "largest_longitudinal_d_pC_per_N": 7.2, "largest_shear_d_pC_per_N": 10.7, "size_of_hydrostatic_d_pC_per_N": 2.3, "largest_longitudinal_g_mV_m_per_N": 49.7, "largest_thickness_coupling_k2_percent": 1.0, "largest_shear_thickness_coupling_k2_percent": 1.9, "largest_clamped_film_e31f_C_per_m2": 0.52, "largest_harvesting_figure_GPa": 1.9, "e_C_per_m2": {"e14": -0.12, "e15": -0.22, "e31": -0.36, "e33": 0.39}, "d_pC_per_N": {"d14": -3.5, "d15": -6.6, "d31": -4.7, "d33": 7.2}, "elastic_constants_GPa": {"C11": 110, "C12": 38.2, "C13": 47.2, "C33": 117, "C44": 33.3}}, "ground_state": {"method": "r²SCAN", "program": "dft", "energy_above_hull_meV_per_atom": 0, "magnetic_order": "none"}, "notes_on_the_results": {"notes": ["The longitudinal e is largest in size along c, at +0.39 C/m². Of that, +0.18 comes from the electrons with the atoms held, and +0.21 from the atoms' shifts, to which the vibration at 164 cm⁻¹ (77% S and 21% La, by kinetic energy) gives +0.26.", "A plate's most nearly longitudinal thickness vibration has a coupling k² of up to 1.0%, with the plate's normal along c. Along it, the static permittivity with the cell held is 15.6, and the stiffness against stretching is 117 GPa. A shear thickness vibration's k² is up to 1.9%, with the normal along any direction 38° from c. Its motion is along (x, y, z) = (0.78, −0.26, −0.58) if the normal lies between x and z, with an e of 0.30 C/m² in size and a stiffness at zero field of 33.1 GPa. The static permittivity along that normal is 15.4.", "In a film that its substrate holds in the plane, the transverse coefficient e₃₁,f, which is the charge on its faces for a stretch in the plane, is up to 0.52 C/m² in size, with the film's normal along c. With that normal, e₃₁,f is −0.52 C/m² for any stretch in the plane. Of the −0.52, −0.14 comes from the electrons with the atoms held, and −0.38 from the atoms' shifts, to which the vibration at 164 cm⁻¹ (77% S and 21% La, by kinetic energy) gives −0.24. The harvesting figure e₃₁,f²/ε is up to 1.9 GPa, with the normal along c, where the film's relative permittivity is 15.8.", "In size, the largest longitudinal d is 7.2 pC/N, along c. The largest voltage coefficient g of a plate with electrodes on its faces, which is d over the free crystal's permittivity, both along its normal, is 49.7 mV m/N, along c. The largest shear coefficient of any cut is 10.7 pC/N in size, with the field along any direction 32° from c, and the shear in a plane that contains the field. The hydrostatic coefficient, which is the polarisation that an equal pressure on all sides gives, is 2.3 pC/N in size. For a field along the polar axis, in whichever sense gives the larger result, the least of the three principal strain coefficients is −4.7 pC/N."]}, "run_times": {"this_property": ["r²SCAN DFPT Γ-point phonons, permittivity and Born charges with their ground state (24 atoms, 45 k-points, further k-points of its own for the field's response): 2.6 min on 16 vCPUs (AMD EPYC).", "r²SCAN single point with Berry-phase polarisation, 3 runs (24 atoms, 45 k-points): 2.0 to 2.2 min each on 4 vCPUs (AMD EPYC), summing to 6.2 min.", "r²SCAN single point with Berry-phase polarisation, 2 runs (24 atoms, 45 k-points): 84 s to 1.8 min each on 16 vCPUs (AMD EPYC).", "Together these used 1.9 vCPU-hours."]}}